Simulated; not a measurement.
{"formula": "Tl7SbH12", "space_group": "Pm", "property": "Mössbauer parameters", "of": {"nucleus": "121Sb"}, "method": {"name": "r²SCAN", "program": "dft", "known_error": "In our tests its isomer shifts missed 16 measured ones by 0.5 mm/s on average, and its quadrupole couplings missed 83 measured ones of various elements, three of them Sb's, by 10% in the median."}, "notes": ["The parameters are for atoms at rest. Velocities are for the γ ray of 37.13 keV. The coupling is eQVzz, for the ground level's tabulated quadrupole moment Q of −543 mb (Stone, IAEA, INDC(NDS)-0833, 2021).", "The isomer shift is against InSb, from the density at the nucleus by a straight line that is fitted to the measured shifts of 16 sites. In our tests that line put InSb itself at +0.47 mm/s, and not at zero. How well it ranks similar crystals hasn't been tested.", "Spin–orbit coupling is left out, which can move the gradients at and beside Tl and Sb. In our tests it moved some heavy elements' by next to nothing, and Bi's in Bi₂Se₃ by over half."], "caution": "Some of these results are doubtful; see the notes after them.", "structure": {"cell": {"a": 7.962, "b": 4.322, "c": 13.309, "beta": 97.7}, "sites": [["Tl", "1a", 0, 0, 0], ["Tl", "1a", 0.1244, 0, 0.7463], ["Tl", "1a", 0.3836, 0, 0.1025], ["Tl", "1a", 0.5789, 0, 0.8655], ["Tl", "1b", 0.4094, 0.5, 0.6896], ["Tl", "1b", 0.6912, 0.5, 0.0571], ["Tl", "1b", 0.8463, 0.5, 0.7935], ["Sb", "1b", 0.2892, 0.5, 0.921], ["H", "1a", 0.2585, 0, 0.4706], ["H", "1a", 0.2801, 0, 0.4179], ["H", "1a", 0.6835, 0, 0.5107], ["H", "1a", 0.6897, 0, 0.5669], ["H", "1a", 0.7995, 0, 0.2826], ["H", "1a", 0.8721, 0, 0.324], ["H", "1b", 0.1154, 0.5, 0.2423], ["H", "1b", 0.1395, 0.5, 0.2982], ["H", "1b", 0.5379, 0.5, 0.3292], ["H", "1b", 0.5392, 0.5, 0.3852], ["H", "1b", 0.9462, 0.5, 0.464], ["H", "1b", 0.9892, 0.5, 0.5172]], "relaxed_in": "r²SCAN", "starting_structure": "a calculated one from the Alexandria database"}, "values": {"sites": {"Sb": {"isomer_shift_mm_per_s": -1.24, "quadrupole_coupling_mm_per_s": -2.04, "Vzz_1e21_V_per_m2": 4.65, "asymmetry": 0.44, "Vzz_axis": "along a"}}}, "ground_state": {"method": "r²SCAN", "program": "dft", "energy_above_hull_meV_per_atom": 59, "magnetic_order": "none"}, "notes_on_the_results": {"notes": ["At Sb, a coarser mesh of k-points changes the quadrupole coupling by 0.22 mm/s.", "By Löwdin's projections, Sb's valence shell holds 1.60 s and 3.28 p electrons, of which the p orbital along the axis of Vzz holds 1.07 electrons, and the two across it 1.10 each on average. These counts move charge from anions to cations, so they compare only between sites with like neighbours, and to about 0.03 electron. In our tests an imbalance of under 0.2 electron followed the gradient poorly. In a few test crystals an s electron was worth about −19 mm/s of shift, and a p electron +1.", "The remaining notes are on the crystal's structure and ground state.", "The crystal's relaxation began in space group P1 with 20 atoms in the primitive cell, and ended within 0.03 Å of the higher symmetry of space group Pm."]}, "run_times": {"this_property": ["r²SCAN single point with electric field gradients, 2 runs (20 atoms): 33 s (210 k-points) and 73 s (440 k-points) on 16 vCPUs (Intel Xeon).", "r²SCAN single point (20 atoms, 210 k-points): 24 s on 16 vCPUs (AMD EPYC).", "Together these used 35 vCPU-minutes."]}}